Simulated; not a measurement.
{"formula": "C21H21ClSn", "space_group": "R3", "property": "orbital make-up of the electronic states", "method": {"name": "r²SCAN+rVV10, with Löwdin's projections of the states", "program": "our DFT code", "known_error": "In our tests on 61 crystals, our DFT code and VASP agreed within 0.05 eV on a centre and 1 point on a share nine times in ten, but another choice of orbitals often changes a share by 10 to 60% of itself, and typically moves a centre by 0.1 eV, or by 0.3 for an early metal's d and 0.7 for a metal's p."}, "notes": ["Our DFT code projects the states on free atoms' orbitals, made orthogonal by Löwdin's method, and our own script averages over energy, so counts and shares are approximate.", "A shell's centre is the mean energy of the middle 80% of its filled states, over all its element's atoms, and its marks are the means around their 10% and 90% points. Its count includes its share of the bonds, so a formally empty shell has one too.", "The shares of the highest filled and the lowest empty state are means over any states that are degenerate with them. Those within 0.3 eV can differ, since a flatter band nearby can outweigh that state.", "The rest of the states lies in shells that aren't named, such as most elements' outer s, or in no orbital, as between the atoms.", "These states are calculated without spin–orbit coupling, which would split Sn 5p.", "The remaining notes are on the crystal's structure and ground state.", "In a crystal of molecules, the gap in r²SCAN+rVV10 was typically 35 to 45% narrower than by G₀W₀ in our tests."], "structure": {"cell": {"a": 16.713, "c": 5.742}, "sites": [["Sn", "3a", 0, 0, -0.0163], ["C", "9b", 0.0079, 0.516, 0.9001], ["C", "9b", 0.0136, 0.4539, 0.5268], ["C", "9b", 0.058, 0.8576, 0.9673], ["C", "9b", 0.0689, 0.8239, 0.1808], ["C", "9b", 0.0941, 0.5355, 0.4745], ["C", "9b", 0.1385, 0.1115, 0.9142], ["C", "9b", 0.14, 0.3632, 0.0742], ["H", "9b", 0.0125, 0.7962, 0.3057], ["H", "9b", 0.0824, 0.2054, 0.6408], ["H", "9b", 0.0796, 0.3485, 0.7346], ["H", "9b", 0.1503, 0.1044, 0.7304], ["H", "9b", 0.1388, 0.426, 0.115], ["H", "9b", 0.1574, 0.7989, 0.4003], ["H", "9b", 0.1852, 0.0994, 0.0219], ["Cl", "3a", 0, 0, 0.4071]], "relaxed_in": "r²SCAN+rVV10", "starting_structure": "a measured one from the Crystallography Open Database"}, "values": {"filled_shells": {"Sn 5s": {"electrons_per_atom": 1.1, "centre_eV": -6.88, "lower_mark_eV": -13.2, "upper_mark_eV": -2.0}, "Sn 5p": {"electrons_per_atom": 1.7, "centre_eV": null, "lower_mark_eV": null, "upper_mark_eV": -0.1}, "C 2p": {"electrons_per_atom": 3.2, "centre_eV": null, "lower_mark_eV": null, "upper_mark_eV": -0.8}, "H 1s": {"electrons_per_atom": 0.7, "centre_eV": -5.37, "lower_mark_eV": -9.2, "upper_mark_eV": -2.8}, "Cl 3p": {"electrons_per_atom": 5.5, "centre_eV": -2.46, "lower_mark_eV": -4.4, "upper_mark_eV": -1.9}}, "shares_within_0.3_eV_of_the_valence_band_top_percent": {"C 2p": 87, "Sn 5p": 8, "H 1s": 2, "Cl 3p": 1, "the rest": 1}, "shares_within_0.3_eV_of_the_conduction_band_bottom_percent": {"C 2p": 65, "Sn 5s": 14, "Sn 5p": 8, "H 1s": 2, "Cl 3p": 1, "the rest": 10}, "shares_of_the_highest_filled_state_percent": {"C 2p": 88, "Sn 5p": 7, "H 1s": 2, "Cl 3p": 1, "the rest": 1}, "shares_of_the_lowest_empty_state_percent": {"C 2p": 69, "Sn 5s": 16, "Sn 5p": 2, "H 1s": 2, "Cl 3p": 1, "the rest": 10}}, "ground_state": {"method": "r²SCAN+rVV10", "program": "our DFT code", "energy_above_hull_meV_per_atom": 148, "magnetic_order": "none"}, "notes_on_the_results": {"notes": ["Part of Sn 5p lies far down, among the s bands, which pull its lower mark down to −14.0 eV, and can pull its centre too, which comes out at −4.45 eV, so neither is given as a value.", "Part of C 2p lies far down, among the s bands, which pull its lower mark down to −11.0 eV, and can pull its centre too, which comes out at −4.81 eV, so neither is given as a value.", "Energies are from the valence-band top, and states are counted down to −12 eV, or −17 for Sn 5s, Sn 5p, C 2p and Cl 3p. A shell may have gaps between its marks, so its centre is a mean and needn't be a level. Weight in a distant band can pull a mark far out, and the centre too.", "The remaining notes are on the crystal's structure and ground state.", "Its volume ends 6% smaller than in the measured structure from which it began. The calculation leaves out thermal and zero-point expansion."]}, "run_times": {"this_property": ["Our DFT code, r²SCAN+rVV10 single point with density of states (44 atoms, 5×5×5 k-mesh, 11×11×11 k-mesh for the density of states): 2.9 min on 16 vCPUs (AMD EPYC)."]}}